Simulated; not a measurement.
{"material": "AlN with Sc on 37.5% of the cation sites, stress-free", "series": ["AlN with n Sc on cation sites, in a cell of 48 formula units, stress-free: the number n changes"], "method": "Plane-wave PAW DFT in our DFT code, with static nuclei, in a neutral periodic cell of 48 formula units, Al30Sc18N48. Structures were searched with the learned potential PET-MAD, which also proposed the steps, and relaxed on r²SCAN+rVV10's forces at the k-point (¼, ¼, ¼). Values in r²SCAN, PBEsol and LDA are each relaxed again in that functional, on its own lattice, and HSE06's are single points on the r²SCAN+rVV10 structures. Energies, gaps and charges are taken on four k-points that include Γ, after a search for lower electronic states, which also tries spin in the main method, and in the others if the gap is narrow. A gap is between the last filled and the first empty level there, a defect's included. The smooth cutoff is centred at 570 eV, or 510 eV in HSE06. The cell's size and c/a are free, and it keeps its hexagonal shape. The cations are in one fixed quasi-random arrangement. Coordinations are Hoppe's effective ones, with their weighted bond lengths. The dopants' and vacancies' sites aren't searched again in the reversed state, so it can differ in energy. Uniform reversal is a climbing elastic band on which the columns of atoms along c are held in step. The atoms are otherwise free. A barrier is its top over the starting state. That top wasn't tested for a second unstable direction, so a lower way may lie beside it. The polarisation is half the charge that a reversal moves along c, by Berry phases. Those phases, and the images' and the reversed state's energies, are at (¼, ¼, ¼). The steepest slope is the field along c at which the band's own path would run downhill throughout. Nothing is relaxed in a field, so it only estimates the intrinsic coercive field. Real films switch by nuclei and moving walls, at lower fields. The free path holds no atoms, and its barrier depends on the cell's size. It was searched with PET-MAD, on which its way between the saddles rests. The other methods have only the saddle that is highest in the main one.", "known_errors": ["The checks against measurements give mean differences, for r²SCAN+rVV10 unless another method is named. Our marks were set beforehand. A value's is in brackets, and changes between compositions or stresses have to be within 50% of their size, with 80% going the right way.", "The polarisation, against the remanent one of AlScN, AlBN, AlYN, AlGdN, GaScN and ZnMgO films: 7% off on 15 values (mark 10%); the changes are 37% off; 6 of 6 go the right way. This met our marks.", "The steepest slope of a uniform reversal's energy against its polarisation, in stress-free cells, against alloy films' coercive fields: 4.0 times as large on 9 values (mark 50%). This missed our marks. In clamped AlScN it's 6 times. Films switch by nuclei and moving walls.", "That slope's relative changes, against those of coercive fields: the changes are 39% off; 12 of 14 go the right way. This met our marks.", "Barriers have no measured values. Other dopants weren't checked, nor the effects of vacancies.", "VASP's r²SCAN+rVV10 differs by 1% on 6 barriers (of 228 meV per formula unit on average).", "In undoped crystals, on 24 barriers (of 409 meV per formula unit on average), the differences from the RPA are 3% for r²SCAN+rVV10, 4% for r²SCAN, 8% for PBEsol, 4% for LDA and 2% for HSE06.", "The free path is searched twice, the second time harder, and the lower sound one is kept. ", "Our DFT code warns that the Berry phases' mesh is coarse, but 2×2×4 k-points changed 7 polarisations by 0.2% at most.", "Another quasi-random arrangement of the dopants changed 12 uniform barriers by 4% on average, and 19 meV per formula unit at most."], "doubts": ["Some of these results are doubtful; see the notes after them."], "starting_state": {"r²SCAN+rVV10": {"a_A": 3.281, "c_A": 5.001, "c_over_a": 1.524, "mean_u": 0.3964, "least_and_most_buckling_of_a_column_A": [0.34, 0.62], "volume_per_cation_site_A3": 23.32, "by_element": {"Al": {"coordination": 4.0, "bond_A": 1.91, "bader_charge_e": 2.49}, "Sc": {"coordination": 4.0, "bond_A": 2.073, "bader_charge_e": 1.88}, "N": {"coordination": 3.8, "bond_A": 1.954, "bader_charge_e": -2.26}}}, "gap_eV": {"r²SCAN+rVV10": 3.68, "HSE06": 4.55}}, "uniform_reversal": {"by the layered hexagonal structure": {"motion": "Each buckled layer flattens, and buckles the other way.", "barrier_meV_per_formula_unit": {"r²SCAN+rVV10": 63.3, "r²SCAN": 72.6, "PBEsol": 36.5, "LDA": 29.3, "HSE06": 62.3}, "polarisation_uC_per_cm2": {"r²SCAN+rVV10": 107.9, "r²SCAN": 109.1, "PBEsol": 105.2, "LDA": 104.5}, "steepest_slope_as_a_field_there_and_back_MV_per_cm": {"r²SCAN+rVV10": [9.9, 10.0], "r²SCAN": [11.0, 11.1], "PBEsol": [6.6, 6.7], "LDA": [5.7, 5.8]}, "reversed_state's_energy_meV_per_formula_unit": {"r²SCAN+rVV10": -0.6, "r²SCAN": -0.6, "PBEsol": -0.4, "LDA": -0.5}, "r²SCAN+rVV10": {"anions'_mean_travel_against_the_cations_A": 1.037, "effective_charge_of_an_anion_over_that_travel_e": -3.03, "images": {"charge_switched_uC_per_cm2": [0.0, 7.6, 17.5, 30.3, 47.6, 70.0, 110.0, 146.0, 168.7, 185.8, 198.4, 208.2, 215.8], "energy_meV_per_formula_unit": [0.0, 4.7, 17.5, 35.8, 54.5, 62.6, 55.0, 62.8, 54.1, 35.3, 17.0, 4.2, -0.6], "largest_force_left_eV_per_A": 0.04}}, "top": {"r²SCAN+rVV10": {"a_A": 3.416, "c_A": 4.418, "c_over_a": 1.293, "mean_u": 0.5336, "least_and_most_buckling_of_a_column_A": [-0.18, -0.1], "volume_per_cation_site_A3": 22.32, "by_element": {"Al": {"coordination": 4.2, "bond_A": 1.95, "bader_charge_e": 2.5}, "Sc": {"coordination": 4.7, "bond_A": 2.105, "bader_charge_e": 1.88}, "N": {"coordination": 4.2, "bond_A": 1.997, "bader_charge_e": -2.27}}}, "gap_eV": {"r²SCAN+rVV10": 2.04, "HSE06": 2.86}}}}, "lowest_free_path_found": {"search": "PET-MAD relaxed 10 paths, towards 1 reversed state. The one that was kept, by its r²SCAN+rVV10 top, began as the route by the layered hexagonal structure, taken as a moving front. It has 2 high summits in PET-MAD, of which r²SCAN+rVV10 refined 1.", "barrier_meV_per_formula_unit": {"r²SCAN+rVV10": 56.8, "PBEsol": 30.8, "LDA": 23.7, "HSE06": 56.0}, "note": "Its columns are in step at its top, as at a saddle of uniform reversal, though a single atom can lead the motion there. That top is lower than the bands above found.", "r²SCAN+rVV10": {"barrier_eV_per_cell": 2.73, "columns_at_the_top": {"under a fifth of the way": 0, "on their way": 24, "over four fifths of the way": 0}}, "top": {"r²SCAN+rVV10": {"a_A": 3.422, "c_A": 4.394, "c_over_a": 1.284, "mean_u": 0.5281, "least_and_most_buckling_of_a_column_A": [-0.25, -0.02], "volume_per_cation_site_A3": 22.28, "by_element": {"Al": {"coordination": 4.2, "bond_A": 1.955, "bader_charge_e": 2.51}, "Sc": {"coordination": 4.7, "bond_A": 2.112, "bader_charge_e": 1.88}, "N": {"coordination": 4.3, "bond_A": 2.003, "bader_charge_e": -2.27}}}, "gap_eV": {"r²SCAN+rVV10": 1.95, "HSE06": 2.77}}}, "changes": {"from": "AlN, stress-free", "the barrier to uniform reversal by the layered hexagonal structure, in meV per formula unit": {"r²SCAN+rVV10": -162.9, "r²SCAN": -162.2, "PBEsol": -158.0, "LDA": -164.8, "HSE06": -161.3, "methods_agree_on_the_sign": "yes"}, "the barrier on the lowest free path found, in meV per formula unit": {"r²SCAN+rVV10": -38.2, "PBEsol": -61.7, "LDA": -72.3, "HSE06": -36.0, "methods_agree_on_the_sign": "yes among these, but there is no value in r²SCAN", "note": "The two paths differ in kind, as only one has its rows in step at its top."}, "the polarisation that reverses by the layered hexagonal structure, in μC/cm²": {"r²SCAN+rVV10": -27.1, "r²SCAN": -25.6, "PBEsol": -28.6, "LDA": -31.5, "methods_agree_on_the_sign": "yes"}}, "r²SCAN+rVV10_structure_at_the_top_by_the_layered_hexagonal_structure": {"cell_A": [[10.247, 0.0, 0.0], [0.0, 11.832, 0.0], [0.0, 0.0, 8.836]], "fractional_positions": {"Al": "0.9972 0.0095 0.9559; 0.1611 0.2510 0.9581; 0.9944 0.0032 0.4723; 0.1621 0.2491 0.4706; 0.9945 0.1692 0.7083; 0.1558 0.4151 0.7077; 0.9966 0.6710 0.2174; 0.1586 0.9211 0.2173; 0.9928 0.5004 0.4625; 0.9924 0.6669 0.7093; 0.1589 0.9209 0.7114; 0.3325 0.1675 0.2117; 0.5026 0.4127 0.2137; 0.5054 0.2476 0.4603; 0.3351 0.4944 0.9590; 0.5058 0.7443 0.9570; 0.5034 0.9180 0.2126; 0.5078 0.9185 0.7183; 0.8332 0.2500 0.9555; 0.6690 0.1633 0.2250; 0.6716 0.0013 0.4620; 0.8310 0.2487 0.4737; 0.6718 0.1622 0.7066; 0.8353 0.4167 0.7082; 0.6674 0.5004 0.9597; 0.8386 0.9185 0.2226; 0.6719 0.4962 0.4702; 0.8349 0.7516 0.4625; 0.6776 0.6670 0.7092; 0.8344 0.9188 0.7068", "Sc": "0.9976 0.1630 0.2218; 0.1682 0.4131 0.2212; 0.9977 0.4968 0.9655; 0.1605 0.7560 0.9673; 0.1561 0.7538 0.4671; 0.3306 0.9962 0.9690; 0.5074 0.2492 0.9779; 0.3349 0.0044 0.4664; 0.3317 0.1704 0.7210; 0.5104 0.4127 0.7208; 0.3366 0.6661 0.2154; 0.3358 0.4902 0.4736; 0.5084 0.7548 0.4771; 0.3313 0.6667 0.7210; 0.6736 0.0006 0.9715; 0.8266 0.4117 0.2221; 0.8315 0.7557 0.9671; 0.6677 0.6643 0.2220", "N": "0.9981 0.9928 0.2421; 0.1750 0.2415 0.2406; 0.9965 0.1669 0.4874; 0.1496 0.4112 0.4833; 0.9955 0.0048 0.7258; 0.1502 0.2550 0.7276; 0.9971 0.1721 0.9743; 0.1754 0.4104 0.9782; 0.9966 0.5116 0.2366; 0.1570 0.7579 0.2289; 0.9860 0.6607 0.4829; 0.1540 0.9274 0.4851; 0.9968 0.5020 0.7250; 0.1502 0.7573 0.7289; 0.9961 0.6658 0.9850; 0.1500 0.9288 0.9840; 0.3351 0.0001 0.2281; 0.5013 0.2454 0.2332; 0.3348 0.1813 0.4816; 0.5169 0.4068 0.4830; 0.3325 0.9890 0.7303; 0.5158 0.2396 0.7347; 0.3214 0.1726 0.9833; 0.5033 0.4254 0.9824; 0.3456 0.4911 0.2330; 0.5021 0.7616 0.2346; 0.3322 0.6660 0.4837; 0.5138 0.9270 0.4897; 0.3225 0.4885 0.7310; 0.5163 0.7532 0.7310; 0.3425 0.6598 0.9747; 0.5035 0.9028 0.9807; 0.6679 0.9986 0.2367; 0.8231 0.2424 0.2460; 0.6675 0.1638 0.4789; 0.8337 0.4137 0.4861; 0.6734 0.0010 0.7281; 0.8307 0.2498 0.7220; 0.6826 0.1703 0.9920; 0.8209 0.4087 0.9762; 0.6551 0.4928 0.2396; 0.8417 0.7583 0.2378; 0.6813 0.6594 0.4841; 0.8330 0.9176 0.4809; 0.6824 0.5069 0.7294; 0.8346 0.7554 0.7246; 0.6605 0.6590 0.9789; 0.8484 0.9262 0.9878"}}, "notes_on_the_results": {"doubts": ["The free path reaches the same state as the route by the layered hexagonal structure over a lower top whose rows are also in step, so that band's barrier may be only an upper bound. The rest of the free path needn't be uniform, though.", "In r²SCAN no saddle was found near the free path's top, so it has no value there."]}, "run_times": ["one route's r²SCAN+rVV10 relaxations and elastic bands in our DFT code, with starts and steps from PET-MAD (96 atoms): 719 s on 4 vCPUs (AMD EPYC).", "a search for paths with PET-MAD, and its r²SCAN+rVV10 saddles in our DFT code, 2 runs (96 atoms): 1,796 to 4,947 s each on 16 vCPUs (AMD EPYC).", "r²SCAN+rVV10 single points in our DFT code, with a search for lower electronic states and Bader charges (96 atoms): 416 s on 16 vCPUs (AMD EPYC).", "the phases, bands and saddle relaxed again in r²SCAN, in our DFT code, with steps from PET-MAD (96 atoms): 673 s on 8 vCPUs (AMD EPYC).", "r²SCAN single points in our DFT code, with a search for lower electronic states (96 atoms): 141 s on 16 vCPUs (AMD EPYC).", "the phases, bands and saddle relaxed again in PBEsol, in our DFT code, with steps from PET-MAD (96 atoms): 484 s on 8 vCPUs (AMD EPYC).", "PBEsol single points in our DFT code, with a search for lower electronic states (96 atoms): 52 s on 16 vCPUs (AMD EPYC).", "the phases, bands and saddle relaxed again in LDA, in our DFT code, with steps from PET-MAD (96 atoms): 540 s on 8 vCPUs (AMD EPYC).", "LDA single points in our DFT code, with a search for lower electronic states (96 atoms): 31 s on 16 vCPUs (AMD EPYC).", "HSE06 single points in our DFT code, with a search for lower electronic states (96 atoms): 41 s on one H200.", "r²SCAN+rVV10 single points in our DFT code, with a search for lower electronic states and Berry phases (96 atoms): 369 s on 8 vCPUs (AMD EPYC).", "r²SCAN single points in our DFT code, with a search for lower electronic states and Berry phases (96 atoms): 270 s on 16 vCPUs (AMD EPYC).", "PBEsol single points in our DFT code, with a search for lower electronic states and Berry phases (96 atoms): 98 s on 16 vCPUs (AMD EPYC).", "LDA single points in our DFT code, with a search for lower electronic states and Berry phases (96 atoms): 68 s on 16 vCPUs (AMD EPYC)."]}